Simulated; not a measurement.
{"material": "amorphous SiO₂/largely crystalline HfO₂ with an oxide layer of 50% Mg and 50% Sc", "family": "dipole layers between amorphous silica and largely crystalline hafnia", "design": {"dopant": "Sc", "codopant": "Mg", "share": 50}, "added_cations_1e14_per_cm2": {"Mg": 3.63, "Sc": 3.63}, "method": "Learned potentials made this structure. NEP89 quenched the two films, and PET-MAD relaxed them, and then, with every mass set to 25 u, melted the middle of the stack at 5000 K, held it at 3200 K for 4.5 ps, cooled it to 1400 K in 9 ps and then to 100 K, and relaxed it. r²SCAN at 500 eV (PAW, Γ point, dipole correction) then relaxed it for up to 12 steps, towards 0.12 eV/Å. Atoms tagged 0 stayed where the potentials put them, and those tagged 2 moved as one body. The undoped stacks' and crystalline oxides' values were calculated beforehand in the DFT code, with the same PAW files. A threshold shift is the vacuum step of a blank, which is the same stack with a layer of HfO₂, less this stack's.", "check_against_measurements": "This method missed its check: for six elements, differences between mean shifts were 0.32 V off, where 0.25 was allowed and predicting no change gives 0.44. That supports a large change's direction, and not its size. The other quantities are unchecked. Measured with Sc alone, in other stacks: −0.05 V for a whole film of its oxide, with fixed charge taken out (Adachi et al., ECS Transactions 11(4), 157, 2007).", "limits": "There is no silicon channel, gate metal or fixed charge, and the layer was put at the interface by hand. The potentials have no explicit long-range electrostatics. PET-MAD's energies favour large dipoles more than r²SCAN's do, so it probably exaggerates differences between layers. The slab's free faces can set its gap. The melt's height is fixed by an assumed volume for each oxide, which the added thickness mostly repeats.", "note": "This is one small glass. Its step scatters from glass to glass by 0.6 to 1.2 V, depending on the layer, so only the mean of many is a prediction. A state's shares are as the DFT code divides it among the atoms, and another division would give other shares.", "zero_of_the_shifts": "The blank only adds HfO₂ to HfO₂, which should shift nothing, yet its vacuum step lies 0.26 ± 0.05 V from that of the stack with no layer, for an unknown cause. So the zero of these shifts is unsure by about that much, and those from the blank were mostly more negative than the measured ones.", "threshold_shift_of_all_cells_V": {"mean": -0.277, "standard_error": 0.072, "cells": 128, "mean_from_the_stack_with_no_layer": -0.012}, "r2SCAN": {"vacuum_step_hafnia_less_silica_eV": -1.838, "slab_gap_eV": 3.974, "highest_filled_state_shares": {"O": 0.95, "Si": 0.04, "Hf": 0.0, "Sc": 0.0, "Mg": 0.02}, "lowest_empty_state_shares": {"O": 0.4, "Si": 0.0, "Hf": 0.6, "Sc": 0.0, "Mg": 0.0}, "threshold_shift_V": 1.104, "largest_force_left_eV_per_angstrom": 0.091, "dopants": {"Mg": {"effective_coordination_number": 4.08, "oxygen_bond_angstrom": 2.019, "share_of_its_oxygens_on_Si": 0.76, "share_of_its_oxygens_on_Hf": 0.59}, "Sc": {"effective_coordination_number": 4.55, "oxygen_bond_angstrom": 2.047, "share_of_its_oxygens_on_Si": 0.63, "share_of_its_oxygens_on_Hf": 0.53}}, "Si_O_Si_bridges": 37, "oxygens_on_one_Si": 22, "O_O_bonds": 0}, "structure_from_the_learned_potentials": {"cell_angstrom": [10.5, 10.5, 29.0], "elements": "O O Si O O O O O O O Si O O O Si Si O O Si Si O O Si Si O O Si O Si Si O Si Si Si Si Si O Si Si O Si O Si O O O O O Si O O O O O O Si O O O O O O O Si O O Si O O O O O O Hf Hf Hf O O O Hf O O O O O Hf O O O Hf Hf Hf O O O Hf O O O O O Hf O O O O O O O Hf O O O O Hf O Hf O O Hf Hf O O O Hf O O O O O Hf O Hf Hf Hf Hf O Hf O O O Hf O Hf O O Sc Mg O O Sc O O O O Mg Sc Mg O Sc Mg O", "tags": "101000101101001011110110100000111000111111111010111100001000001000010111221122212111221111121222212112122121221211111212211122222221111211122221111111111111111111", "positions_angstrom": [[8.581, 8.823, 10.379], [10.096, 2.97, 6.421], [0.73, 9.757, 13.469], [10.276, 7.886, 8.544], [8.275, 9.634, 7.9], [0.673, 5.413, 7.662], [8.476, 5.206, 10.592], [6.567, 9.819, 5.756], [1.283, 6.06, 10.002], [0.221, 8.966, 14.851], [7.968, 6.648, 6.77], [8.87, 4.118, 15.945], [10.433, 0.871, 7.965], [6.603, 4.826, 8.762], [8.735, 3.072, 14.651], [10.237, 1.318, 6.41], [3.815, 3.766, 16.141], [4.851, 2.925, 14.122], [7.324, 2.921, 12.043], [2.333, 5.353, 11.046], [8.426, 7.992, 5.914], [3.575, 1.234, 11.319], [3.659, 4.011, 14.506], [3.906, 7.888, 8.32], [1.786, 5.888, 12.488], [9.047, 0.356, 5.786], [1.273, 0.52, 8.796], [5.052, 3.951, 6.94], [8.095, 9.594, 6.288], [8.754, 8.41, 8.852], [6.228, 6.656, 10.76], [4.738, 7.256, 11.037], [3.18, 2.345, 10.16], [2.573, 0.771, 6.256], [4.541, 2.48, 7.391], [5.128, 10.182, 6.421], [4.399, 8.047, 12.374], [9.848, 9.545, 16.065], [8.821, 8.728, 11.994], [10.247, 2.763, 14.257], [6.854, 5.212, 10.332], [3.799, 5.967, 10.806], [10.391, 4.911, 16.115], [2.704, 3.731, 10.953], [0.069, 3.982, 11.537], [2.347, 10.496, 7.692], [9.903, 9.883, 12.515], [4.578, 6.407, 8.171], [9.394, 3.844, 10.417], [1.247, 0.77, 13.778], [2.308, 3.192, 14.086], [6.318, 3.996, 11.317], [7.896, 7.128, 8.339], [5.435, 1.147, 7.103], [3.135, 2.264, 6.595], [9.962, 4.317, 7.383], [7.465, 9.092, 12.766], [4.354, 2.448, 8.997], [2.32, 7.533, 8.081], [6.473, 6.124, 6.412], [8.878, 5.3, 6.66], [1.109, 0.936, 5.575], [4.187, 8.374, 9.878], [0.96, 6.769, 8.556], [9.624, 3.639, 8.83], [4.681, 8.892, 7.306], [5.628, 5.337, 7.563], [1.804, 1.967, 9.392], [3.78, 10.468, 5.497], [1.941, 8.901, 12.841], [5.493, 0.443, 14.68], [1.32, 10.008, 10.014], [5.786, 5.712, 21.493], [7.041, 2.21, 23.074], [4.938, 1.936, 15.932], [5.827, 2.27, 19.342], [8.509, 5.714, 21.679], [5.787, 2.21, 21.492], [5.749, 0.461, 23.449], [3.533, 7.569, 17.545], [5.747, 7.467, 23.448], [2.117, 9.013, 18.162], [4.586, 3.993, 19.783], [4.734, 5.864, 17.803], [0.494, 3.962, 23.44], [9.625, 7.462, 21.967], [9.885, 8.821, 17.538], [10.169, 7.414, 19.773], [7.489, 5.798, 17.901], [3.156, 0.363, 18.232], [8.199, 1.007, 17.161], [7.043, 9.209, 23.074], [7.182, 7.764, 19.33], [3.261, 2.213, 21.688], [5.79, 9.207, 21.491], [9.624, 3.962, 21.966], [0.495, 0.462, 23.441], [1.789, 3.802, 19.383], [8.511, 9.211, 21.68], [1.628, 1.676, 17.692], [7.921, 1.779, 15.188], [4.373, 7.465, 21.978], [10.261, 0.61, 16.266], [8.191, 7.46, 23.497], [2.936, 3.962, 23.5], [4.639, 7.524, 19.832], [5.748, 3.964, 23.449], [3.199, 0.964, 15.998], [8.188, 3.962, 23.493], [1.786, 9.211, 23.074], [9.759, 4.045, 19.792], [0.494, 7.462, 23.441], [3.216, 7.63, 15.677], [0.021, 5.834, 14.839], [6.018, 5.908, 19.328], [9.817, 0.38, 19.799], [0.567, 2.111, 19.341], [0.537, 5.706, 21.484], [7.048, 3.926, 19.624], [1.787, 5.71, 23.073], [7.043, 5.712, 23.074], [9.43, 2.27, 18.03], [7.02, 0.39, 18.715], [4.62, 0.475, 19.878], [9.624, 0.463, 21.968], [3.259, 9.215, 21.688], [2.935, 0.463, 23.503], [3.26, 5.714, 21.687], [0.534, 2.21, 21.486], [8.19, 0.461, 23.496], [4.375, 0.463, 21.979], [4.365, 2.102, 17.98], [8.364, 4.055, 18.166], [0.518, 9.325, 19.368], [5.888, 9.244, 19.394], [4.376, 3.964, 21.977], [1.843, 0.451, 19.782], [1.36, 1.936, 15.631], [10.039, 5.584, 17.611], [0.536, 9.207, 21.486], [8.507, 2.211, 21.68], [1.788, 2.212, 23.072], [2.933, 7.462, 23.501], [0.718, 5.527, 19.393], [6.83, 2.578, 17.378], [1.021, 3.828, 16.43], [3.085, 7.246, 13.746], [4.79, 1.392, 12.9], [8.5, 2.594, 10.96], [7.998, 3.718, 13.351], [3.378, 4.292, 18.117], [9.443, 7.295, 12.368], [8.219, 9.759, 15.837], [3.915, 5.467, 13.996], [2.239, 6.149, 18.318], [8.762, 7.29, 18.239], [10.318, 5.707, 12.856], [1.024, 2.592, 12.715], [6.699, 1.527, 12.509], [7.274, 0.051, 14.009], [2.805, 9.643, 11.18], [4.665, 9.338, 17.782]]}, "structure_after_r2SCAN": {"cell_angstrom": [10.5, 10.5, 29.0], "elements": "O O Si O O O O O O O Si O O O Si Si O O Si Si O O Si Si O O Si O Si Si O Si Si Si Si Si O Si Si O Si O Si O O O O O Si O O O O O O Si O O O O O O O Si O O Si O O O O O O Hf Hf Hf O O O Hf O O O O O Hf O O O Hf Hf Hf O O O Hf O O O O O Hf O O O O O O O Hf O O O O Hf O Hf O O Hf Hf O O O Hf O O O O O Hf O Hf Hf Hf Hf O Hf O O O Hf O Hf O O Sc Mg O O Sc O O O O Mg Sc Mg O Sc Mg O", "tags": "101000101101001011110110100000111000111111111010111100001000001000010111221122212111221111121222212112122121221211111212211122222221111211122221111111111111111111", "positions_angstrom": [[8.497, 8.883, 10.338], [10.096, 2.97, 6.421], [0.583, 9.819, 13.354], [10.276, 7.886, 8.544], [8.275, 9.634, 7.9], [0.673, 5.413, 7.662], [8.406, 5.208, 10.62], [6.567, 9.819, 5.756], [1.236, 6.064, 9.998], [0.055, 9.05, 14.734], [7.968, 6.648, 6.77], [8.664, 4.229, 15.728], [10.433, 0.871, 7.965], [6.603, 4.826, 8.762], [8.57, 3.127, 14.491], [10.237, 1.318, 6.41], [3.611, 3.846, 15.944], [4.68, 2.983, 13.95], [7.157, 2.923, 11.916], [2.295, 5.365, 11.024], [8.426, 7.992, 5.914], [3.479, 1.237, 11.267], [3.503, 4.091, 14.31], [3.906, 7.888, 8.32], [1.664, 5.872, 12.436], [9.047, 0.356, 5.786], [1.273, 0.52, 8.796], [5.052, 3.951, 6.94], [8.095, 9.594, 6.288], [8.754, 8.41, 8.852], [6.176, 6.694, 10.769], [4.692, 7.314, 11.034], [3.146, 2.365, 10.116], [2.573, 0.771, 6.256], [4.541, 2.48, 7.391], [5.128, 10.182, 6.421], [4.279, 8.153, 12.326], [9.657, 9.661, 15.901], [8.703, 8.791, 11.943], [10.083, 2.809, 14.115], [6.783, 5.249, 10.324], [3.737, 6.037, 10.818], [10.166, 5.044, 15.911], [2.685, 3.764, 10.89], [-0.022, 3.936, 11.463], [2.347, 10.496, 7.692], [9.726, 10.001, 12.452], [4.578, 6.407, 8.171], [9.288, 3.824, 10.378], [1.122, 0.824, 13.651], [2.136, 3.287, 13.911], [6.164, 4.022, 11.23], [7.896, 7.128, 8.339], [5.435, 1.147, 7.103], [3.135, 2.264, 6.595], [9.962, 4.317, 7.383], [7.322, 9.089, 12.697], [4.354, 2.448, 8.997], [2.32, 7.533, 8.081], [6.473, 6.124, 6.412], [8.878, 5.3, 6.66], [1.109, 0.936, 5.575], [4.183, 8.408, 9.852], [0.96, 6.769, 8.556], [9.624, 3.639, 8.83], [4.681, 8.892, 7.306], [5.628, 5.337, 7.563], [1.778, 1.991, 9.346], [3.78, 10.468, 5.497], [1.766, 8.923, 12.742], [5.34, 0.515, 14.579], [1.289, 10.021, 10.016], [5.476, 5.873, 21.248], [6.731, 2.371, 22.83], [4.751, 2.029, 15.773], [5.567, 2.411, 19.12], [8.199, 5.875, 21.435], [5.477, 2.371, 21.248], [5.439, 0.622, 23.204], [3.252, 7.708, 17.365], [5.437, 7.628, 23.204], [1.854, 9.162, 17.977], [4.294, 4.156, 19.539], [4.438, 5.994, 17.563], [0.184, 4.123, 23.196], [9.316, 7.623, 21.723], [9.646, 8.935, 17.365], [9.86, 7.564, 19.555], [7.194, 5.934, 17.664], [2.901, 0.499, 18.018], [8.007, 1.109, 17.017], [6.733, 9.37, 22.83], [6.88, 7.9, 19.085], [2.952, 2.374, 21.444], [5.48, 9.368, 21.246], [9.314, 4.123, 21.722], [0.185, 0.622, 23.197], [1.494, 3.978, 19.19], [8.201, 9.372, 21.436], [1.441, 1.888, 17.498], [7.761, 1.843, 15.042], [4.063, 7.626, 21.734], [10.089, 0.711, 16.132], [7.881, 7.621, 23.253], [2.626, 4.123, 23.256], [4.329, 7.675, 19.587], [5.438, 4.125, 23.205], [3.004, 1.05, 15.826], [7.878, 4.123, 23.248], [1.476, 9.372, 22.829], [9.456, 4.218, 19.558], [0.184, 7.623, 23.197], [2.91, 7.723, 15.509], [-0.183, 5.942, 14.629], [5.707, 6.034, 19.079], [9.51, 0.541, 19.531], [0.312, 2.285, 19.106], [0.227, 5.867, 21.24], [6.764, 4.068, 19.389], [1.477, 5.871, 22.828], [6.733, 5.873, 22.829], [9.208, 2.453, 17.78], [6.752, 0.534, 18.543], [4.325, 0.613, 19.65], [9.314, 0.624, 21.724], [2.949, 9.376, 21.444], [2.625, 0.624, 23.259], [2.95, 5.875, 21.442], [0.224, 2.371, 21.242], [7.88, 0.622, 23.251], [4.065, 0.624, 21.735], [4.127, 2.232, 17.779], [8.078, 4.202, 17.925], [0.234, 9.483, 19.145], [5.608, 9.391, 19.16], [4.066, 4.125, 21.732], [1.539, 0.618, 19.553], [1.187, 2.073, 15.463], [9.76, 5.738, 17.379], [0.226, 9.368, 21.242], [8.197, 2.372, 21.435], [1.478, 2.372, 22.828], [2.624, 7.623, 23.257], [0.413, 5.695, 19.161], [6.601, 2.675, 17.16], [0.825, 3.998, 16.25], [2.896, 7.283, 13.614], [4.657, 1.398, 12.815], [8.344, 2.592, 10.85], [7.832, 3.745, 13.194], [3.058, 4.425, 17.876], [9.389, 7.392, 12.282], [8.029, 9.86, 15.693], [3.838, 5.542, 13.829], [1.946, 6.292, 18.101], [8.465, 7.427, 17.997], [10.164, 5.726, 12.664], [0.89, 2.562, 12.573], [6.55, 1.527, 12.384], [7.11, 0.088, 13.887], [2.776, 9.641, 11.16], [4.404, 9.477, 17.548]]}, "run_times": ["melt and quench of 2 cells with the learned potential PET-MAD, 64 runs (162 atoms): 2,001 to 4,975 s each on 4 vCPUs (AMD EPYC, Intel Xeon).", "r²SCAN relaxation, 128 runs (162 atoms): 108 to 693 s each on 16 vCPUs (AMD EPYC, Intel Xeon).", "HSE06 single point, 4 runs (162 atoms): 415 to 692 s each on 16 vCPUs (AMD EPYC)."]}